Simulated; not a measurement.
{"formula": "Ho6CoTe2", "space_group": "P-62m", "property": "vacancy", "of": {"defect": "Te vacancy", "charge": 0}, "method": {"name": "r²SCAN+rVV10 supercell, relaxed in a fixed cell", "program": "our DFT code", "known_error": "In 25 pure metals the vacancy's energy was 0.3 eV from the measured one on average and up to 1.1 eV off; no alloy or metallic compound was checked, and of magnetic compounds only two oxides, whose O vacancies were 0.3 and 0.9 eV too high."}, "notes": ["It is in a ferromagnetic supercell of 54 atoms that repeats every 11.3 Å.", "The 4f electrons of Ho are held in the core, so their moments are left out, and their number can't change beside a vacancy.", "In the compound the chemical potential of Te is at most its element's, and wherever it is lower, the vacancy costs less by as much.", "The values leave out spin–orbit coupling.", "The remaining notes are on the crystal's structure and ground state.", "Ho is calculated as trivalent, with its 4f electrons held in the core, so their moment and levels are left out. Its PAW file is pslibrary's, regenerated with an added f projector that was set by agreement with VASP.", "The ground state's values with spin–orbit coupling are our DFT code's without it, plus the changes that VASP finds in r²SCAN, since our DFT code can't add it with our PAW files that hold 4f electrons in the core.", "r²SCAN+rVV10 can give a metal moments that are too large, or that the real one lacks, and can choose the wrong order."], "caution": "The crystal's structure or ground state is in some doubt; see the notes after the results.", "values": {"formation_energy_with_its_atom_put_in_its_element_eV": 4.59, "the_same_with_no_atom_moved_eV": 4.69, "element_as": "trigonal Te (space group P3_121)", "change_of_net_moment_without_4f_moments_muB": null}, "structure": {"cell": {"a": 8.214, "c": 3.91}, "sites": [["Ho", "3f", 0.3986, 0, 0], ["Ho", "3g", 0.7652, 0, 0.5], ["Co", "1a", 0, 0, 0], ["Te", "2d", "1/3", "2/3", 0.5]], "relaxed_in": "r²SCAN+rVV10", "starting_structure": "a calculated one from the Materials Project"}, "ground_state": {"method": "r²SCAN+rVV10", "program": "our DFT code", "energy_above_hull_meV_per_atom": null, "magnetic_order_without_4f_moments": "ferromagnetic", "kind_of_order_is_decided_in_this_method": false}, "notes_on_the_results": {"notes": ["Relaxing moves the nearest atoms: 9 Ho by under 0.01 Å on average.", "The defect could be counted from the undistorted perfect supercell, which has 11.5 μB, or from the one relaxed without it, which has 8.6, so its moment is unsure.", "A learned potential (PET-OMat) gave DFT its first guess, and found no other low minimum by pushing the atoms around this vacancy. Also relaxed: the same site from the undistorted crystal, 0.05 eV higher (its largest move is Co's 0.25 Å).", "The remaining notes are on the crystal's structure and ground state.", "The magnetic order is undecided, since the lowest states are too close to rank with confidence.", "Its lanthanide's own metal may have a lower magnetic order or stacking than we have counted, which could raise the energy above the hull slightly."]}, "run_times": {"this_property": ["The learned potential PET-OMat, relaxations of a supercell with a vacancy (53 atoms, 1 defect position): 27 s on 16 vCPUs (Intel Xeon).", "Our DFT code, r²SCAN+rVV10 relaxation in a fixed cell, 4 runs (3×3×3 k-mesh, spin-polarised): from 6.3 min (53 atoms, 5 steps) to 9.2 min (54 atoms, 5 steps) on 16 vCPUs (Intel Xeon), summing to 30 min.", "Our DFT code, r²SCAN+rVV10 single point, 5 runs (spin-polarised): from 1.9 min (9 atoms, 750 k-points) to 31 min (54 atoms, 5×5×5 k-mesh) on 16 vCPUs (Intel Xeon), summing to 81 min.", "Our DFT code, r²SCAN+rVV10 single point (9 atoms, 162 k-points, spin-polarised): 88 s on 4 vCPUs (Intel Xeon).", "Together these used 30 vCPU-hours.", "Its runs, timed or not, include those on the perfect crystal, but not any shared ones behind its element's energy."]}}